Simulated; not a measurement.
{"formula": "CaTe2O5", "space_group": "P2_1/c", "property": "Seebeck coefficient against doping and temperature", "of": {"carriers": "electrons"}, "method": {"name": "Boltzmann equation at a constant relaxation time, on HSE06's bands with spin–orbit coupling, as our own script fitted them to its levels and r²SCAN's", "program": "The DFT code and BoltzTraP2 26.3.1", "known_error": "In our only tests with gaps over 1 eV in r²SCAN, on three oxides and TiCoSb, whose gaps reach 2.2 eV, it fell short of all 14 measured coefficients, typically by a third. Our checks add no k-points between the lines that a note describes, so a value can occasionally be off by several times what they show, above all where many bands cross near an edge, as in a supercell."}, "notes": ["Each mass is that of one parabolic band with as many electrons and the same conductivity or Seebeck coefficient.", "The values without an axis are for grains of all orientations side by side. In so low a symmetry the axes are the conductivity's principal ones, which are found anew at each doping and temperature.", "While one sign of carrier conducts, the coefficient depends on how the relaxation time changes with energy, and not on its length. The second set of values has scattering in proportion to the density of states, which in doped crystals missed measurements by more, nearly always falling short, and sometimes had the wrong sign.", "The highest power factor is sought among the dopings of 10¹⁷ to 10²¹ per cm³ that give the coefficient the carriers' own sign, and leave the Fermi level within 0.5 eV of the gap.", "Doping only moves the Fermi level in the static crystal's bands, which is crude at 10²¹ per cm³. Phonon drag and polarons are left out, and whether the crystal can be so doped or so heated isn't calculated.", "The remaining notes are on the crystal's structure and ground state.", "The gap in r²SCAN is typically 20 to 30% too narrow, by our tests."], "values": {"net_doping_per_cm3": [1e+18, 1e+19, 1e+20, 1e+21], "seebeck_coefficient_microvolt_per_K": {"300 K": [-492, -296, -124, -34], "600 K": [-591, -394, -206, -69], "900 K": [-654, -456, -263, -100]}, "seebeck_coefficient_with_scattering_by_density_of_states_microvolt_per_K": {"300 K": [-439, -245, -76, 46], "600 K": [-524, -327, -138, 16], "900 K": [-581, -383, -189, -19]}, "seebeck_coefficient_by_axis_microvolt_per_K": {"best conducting": {"300 K": [-490, -294, -122, -60], "600 K": [-581, -384, -194, -100], "900 K": [-684, -486, -294, -129]}, "second": {"300 K": [-497, -302, -133, -13], "600 K": [-612, -416, -231, -35], "900 K": [-633, -435, -241, -63]}, "third": {"300 K": [-484, -288, -111, 31], "600 K": [-562, -365, -172, -11], "900 K": [-616, -418, -223, -59]}}, "conductivity_over_relaxation_time_1e18_per_ohm_m_s": {"300 K": [0.029, 0.29, 2.7, 14], "600 K": [0.023, 0.23, 2.1, 12], "900 K": [0.017, 0.16, 1.5, 9.9]}, "conductivity_over_relaxation_time_by_axis_1e18_per_ohm_m_s": {"best conducting": {"300 K": [0.043, 0.42, 3.9, 21], "600 K": [0.032, 0.32, 2.9, 19], "900 K": [0.022, 0.22, 2.1, 17]}, "second": {"300 K": [0.031, 0.31, 3.0, 17], "600 K": [0.027, 0.27, 2.6, 14], "900 K": [0.022, 0.21, 2.0, 11]}, "third": {"300 K": [0.014, 0.13, 1.2, 2.7], "600 K": [0.0094, 0.093, 0.81, 2.6], "900 K": [0.0057, 0.057, 0.51, 2.2]}}, "fermi_level_above_the_conduction_band_bottom_eV": {"300 K": [-0.08, -0.02, 0.07, 0.24], "600 K": [-0.23, -0.11, 0.02, 0.21], "900 K": [-0.41, -0.24, -0.05, 0.18]}, "conductivity_mass_in_electron_masses": {"300 K": [0.96, 0.97, 1.0, 2.1], "600 K": [1.2, 1.2, 1.3, 2.4], "900 K": [1.7, 1.7, 1.8, 2.9]}, "seebeck_mass_in_electron_masses": {"300 K": [0.99, 0.99, 1.0, 1.1], "600 K": [1.1, 1.1, 1.1, 1.2], "900 K": [1.2, 1.2, 1.2, 1.2]}, "highest_power_factor_over_relaxation_time_1e10_W_per_m_K2_s": {"300 K": 4.2, "600 K": 9.6, "900 K": 13}, "doping_at_that_power_factor_per_cm3": {"300 K": 8e+19, "600 K": 2e+20, "900 K": 3e+20}, "seebeck_coefficient_at_that_power_factor_microvolt_per_K": {"300 K": -139, "600 K": -160, "900 K": -175}, "gap_of_these_bands_eV": 4.7}, "structure": {"cell": {"a": 9.469, "b": 5.735, "c": 11.093, "beta": 114.76}, "sites": [["Ca", "4e", 0.0221, 0.2012, 0.1396], ["Te", "4e", 0.2612, 0.6809, 0.2215], ["Te", "4e", 0.3492, 0.143, 0.4901], ["O", "4e", 0.1171, 0.6428, 0.5866], ["O", "4e", 0.1391, 0.511, 0.2855], ["O", "4e", 0.2043, 0.522, 0.8453], ["O", "4e", 0.2253, 0.0883, 0.5977], ["O", "4e", 0.4779, 0.6066, 0.0909]], "relaxed_in": "r²SCAN", "starting_structure": "a measured one from the Crystallography Open Database"}, "ground_state": {"method": "r²SCAN", "program": "dft", "energy_above_hull_meV_per_atom": 0, "magnetic_order": "none"}, "notes_on_the_results": {"notes": ["The bands are r²SCAN's, corrected by a fit to HSE06's own levels at 34 k-points. Near the edges the fit misses a point that is left out of it by about 5 meV, on average.", "The bands have a gap of 4.70 eV.", "Within 0.3 eV of their bottom, the conduction bands have minima at Γ (one valley).", "The sums count the calculated bands' states within 1.2 eV of the band edges, with BoltzTraP2's limit on the Fermi function's argument (fd._FD_XMAX) set to 60. For the second set, our script finds the mean squared velocity at each energy in bins of 0.005 meV, on up to eight randomly shifted k-meshes.", "BoltzTraP2 interpolated the bands from 565 k-points that symmetry leaves distinct, and misses further points near the edges by about 1 meV. The crystal's lattice planes lie up to 10.1 Å apart, so each k-point near a band edge was put on a line of 16 across the zone, at right angles to those planes. As a check, the sums were repeated with lines of half as many, and with a Fourier series that is smoother from one line to the next, each time with other random shifts. That changes the given tables of Seebeck coefficients and conductivities by 1% or less, with a coefficient's size taken as at least 86 μV/K and at most 500."]}, "run_times": {"this_property": ["r²SCAN+SOC single point with band energies, 5 runs (32 atoms, 16 k-points): from 27 s (bands at 4 k-points) to 88 s (bands at 46 k-points) on 16 vCPUs (AMD EPYC), summing to 4.8 min.", "Gaussian-process model of a hybrid's correction to the bands, 3 runs: 1 to 2 s each on 4 vCPUs (AMD EPYC), summing to 5 s.", "HSE06+SOC single point with band energies, 5 runs (32 atoms, 9 k-points, bands at 6 k-points, light settings): 80 to 96 s each on 32 vCPUs (AMD EPYC), summing to 7.2 min.", "r²SCAN+SOC single point with band energies, 10 runs (32 atoms, 16 k-points): from 72 s (bands at 48 k-points) to 4.6 min (bands at 49 k-points) on 16 vCPUs (Intel Xeon), summing to 29 min.", "BoltzTraP2, band interpolation and Boltzmann transport, 3 runs (32 atoms, 24 bands): from 27 s to 30 s (both of those: 565 irreducible k-points) on 4 vCPUs (AMD EPYC), summing to 86 s.", "BoltzTraP2, band interpolation and search for valleys (32 atoms, 24 bands, 84 irreducible k-points): 4 s on 4 vCPUs (AMD EPYC).", "Together these used 13 vCPU-hours."]}}